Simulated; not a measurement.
{"step": "Al(CH3)(Cp)* → Al(CH3)* + (Cp)*", "abbreviations": {"Cp": "cyclopentadienyl, C5H5"}, "face": "D0₂₃-ZrAl₃(110)", "about": "Part of a network of reactions for the thermal atomic layer deposition of ZrAl3 on itself. The slab was cut from the crystal at rev-vdW-DF2's lattice (a = 4.007, c = 17.296 Å), and is 8.6 Å thick, with its lowest 57% of atoms held and Al outermost. In rev-vdW-DF2 it had the lowest surface energy of 26 endings of 5 low-index faces that aren't polar, each in its smallest cell, at chemical potentials midway between those of the film's equilibria with its two neighbouring solids. In rev-vdW-DF2's tests of this slab with Cl, CO and an adatom, a finer k-mesh than the energies' moved an energy of adsorption by up to 0.03 eV (1.9%), a wider cell (where the site was the same) by 0.01 eV (0.7%), and more held layers by 0.05 eV (3.6%), where the percentages are of those energies' mean size. The film is taken to be this form of the crystal, though it may grow in another, or be amorphous.", "method": "Plane-wave PAW DFT in our DFT code. rev-vdW-DF2 made the structures and vibrations, from starts that learned potentials proposed, and r²SCAN+rVV10, optB88-vdW and RPBE are single points on those structures. optB88-vdW is close kin to rev-vdW-DF2, so their agreement shows little, and RPBE has no dispersion, so it binds large fragments too weakly. A star marks what is adsorbed. Each fragment is alone in its cell on a clean face, where a film that grows is crowded and rough. Energies are electronic, with no zero-point energy unless they say so. The slab is Al66Zr18, with its lowest 48 atoms held, in a cell of 1.47 nm² by 25 Å, with a dipole correction. Its k-mesh is 2×2 shifted for structures and 3×3 shifted for energies, which are extrapolated from a Gaussian smearing of 0.2 eV. Each energy had a search for lower electronic states. rev-vdW-DF2's also tested for a magnet, and the other methods have spin only where it found one. Wavenumbers are with the slab held still, so by the reduced mass the stretch of a bond to one of its atoms is too low, by up to about half where that atom is much the lighter. Reactants and products are each at their lowest found, and apart, from runs that aren't among those timed here. Atoms count as bonded within 1.22 times the sum of their covalent radii plus 0.1 Å, and hollows of different stacking aren't told apart.", "search": "The learned potential PET-MAD began 32 scans, and refined the lowest, which it also tried at 24 other places. Another learned potential climbed from 32 copies of the lowest tops. DFT tried 2 of the lowest paths, and a lower one may exist. Moves between sites and conformers are taken to be faster than the step. One calculator jumped between all these structures, which is the likely cause of any warning on its trajectory's energy.", "known_errors": ["Against 15 barriers of small molecules on Ru, Rh, Ir and NiAl, derived from measurements (three are those of functionals that match molecular beams, one of them RPBE), the mean absolute error was 0.41 eV (46% of the mean size) in rev-vdW-DF2, 0.50 (55%) in r²SCAN+rVV10, 0.35 (39%) in optB88-vdW and 0.16 (18%) in RPBE. On average rev-vdW-DF2 put the 7 from the gas 0.56 eV (77%) too low, the 5 splittings on the surface 0.29 eV (31%) too low and the 3 recombinations 0.28 eV (22%) too high. In rev-vdW-DF2, 29 differences between them of over 0.2 eV (0.87 on average) were 58% off, and 86% had the right sign. So rev-vdW-DF2 missed our pass mark (0.2 eV and 25%, with differences under 50% off and 85% right in sign). RPBE met it. Trends between faces are barely tested. No measured case had a halogen, a precursor or a large ligand, or was on Mo or a silicide.", "In all 26 whole reactions that were checked against tabulated enthalpies (of metal halides, carbonyls and RuO₄), all four methods put the way from the gaseous precursor to the film too far uphill, by a mean 1.6 to 1.9 eV a molecule (47% to 57% of the mean size). Their spread doesn't show this error, and how it's shared among the steps is unknown.", "A random 162 steps were searched again on PET-MAD alone, about three times as hard and from another seed. In rev-vdW-DF2 its top was over 0.1 eV lower (about 14% of a typical barrier) in 24, and that much higher in 11. Only 10 of the lower ones were converged saddles that lead to the products, and those were at most 0.5 eV lower.", "As a test of the program alone, VASP made r²SCAN+rVV10 single points on the same structures for 1099 steps of smaller fragments without spin. Its barriers differed from our DFT code's by a mean 0.004 eV (0.6% of their mean size), and by at most 0.03."], "outcome": "On the lowest proposed path DFT found no saddle, and its start relaxed straight to the products. The top is no stationary point: DFT relaxed it with its reacting coordinates held where PET-MAD's path was highest, and with springs on any other bond within the adsorbate that was about to part.", "top_above_the_reactants_eV": {"r²SCAN+rVV10": -0.08, "optB88-vdW": -0.06}, "reaction_energy_eV": {"rev-vdW-DF2": -0.25, "r²SCAN+rVV10": -0.31, "optB88-vdW": -0.24, "RPBE": -0.41, "range": "0.17 eV, 56% of their mean size (0.07 eV without RPBE)", "signs": "agree"}, "rates": {"about": "By transition-state theory, at kT/h over the highest in free energy of the top and the two sides, with no tunnelling, diffusion or count of equivalent paths. Where two fragments meet, a constant is per site, and is to be multiplied by both coverages. The adsorbate's atoms vibrate harmonically on a rigid slab, with imaginary modes and those under 50 cm⁻¹ raised to that, which understates the entropy of what is loosely bound.", "°C": [200, 300, 400], "forward": "In every method its free energy only falls, so it's at the theory's ceiling of kT/h, about 1e13 per s.", "backward": {"rev-vdW-DF2_zero_point_change_to_the_top_eV": -0.01, "rev-vdW-DF2_prefactor_over_the_top_at_300_°C_per_s": "1.1e+12", "log10_rate_constant_per_s": {"rev-vdW-DF2": [9.5, 10.1, 10.5], "r²SCAN+rVV10": [8.9, 9.5, 10.0], "optB88-vdW": [9.7, 10.2, 10.6], "RPBE": [7.9, 8.7, 9.3], "range": [1.8, 1.5, 1.3], "range_without_RPBE": [0.8, 0.7, 0.6]}}}, "in_rev-vdW-DF2": {"apart": {"Al(CH3)(Cp)*": "Al to 2 Al and 1 Zr; C to 1 Al", "Al(CH3)*": "Al to 5 Al", "(Cp)*": "C to 1 Al (×2)"}, "along_the_path": {"top": {"eV_against_the_top_on_the_structures_mesh": 0.0, "parting_Al1–C10_Å": 2.68, "bonded": "Al to 4 Al and 1 Zr; C to 1 Al (×2)"}, "after": {"eV_against_the_top_on_the_structures_mesh": -0.13, "parting_Al1–C10_Å": 3.56, "bonded": "Al to 3 Al and 1 Zr; C to 1 Al (×2)"}}, "at_the_top": {"bonds_to_the_slab_Å": {"Al1–Zr(s)": [2.71], "Al1–Al(s)": [2.92, 2.96, 2.97, 3.03], "C12–Al(s)": [2.35], "C14–Al(s)": [2.25]}, "own_bonds_Å": {"Al1–C2": 1.98, "C6–C8": 1.39, "C8–C10": 1.43, "C10–C12": 1.42, "C6–C14": 1.43, "C12–C14": 1.45}, "bader_charge_e": -0.79, "bader_charges_e": {"Al1": 0.75, "C2": -0.72, "C6": -0.05, "C8": -0.07, "C10": -0.24, "C12": -0.3, "C14": -0.4}, "work_function_eV": {"clean": 4.21, "with_it": 3.93}, "d_band_centre_of_the_bonded_atoms_when_clean_eV": 1.24, "largest_move_of_a_slab_atom_Å": 0.14, "wavenumbers_cm-1": "41 46 56 73 81 110 137 146 163 211 229 238 569 581 597 630 657 684 729 755 789 820 849 873 974 995 1041 1057 1093 1178 1231 1319 1341 1393 1395 1400 1422 2924 2993 3010 3076 3087 3113 3114 3130", "structure_Å": "Al1 0.00 0.00 1.21; C2 0.97 0.04 2.94; H3 1.76 0.82 2.87; H4 0.36 0.27 3.82; H5 1.48 -0.92 3.12; C6 -3.39 -1.97 2.60; H7 -3.60 -3.04 2.69; C8 -2.16 -1.36 2.82; H9 -1.24 -1.87 3.12; C10 -2.31 0.04 2.57; H11 -1.62 0.84 2.87; C12 -3.65 0.29 2.19; H13 -4.14 1.26 2.20; C14 -4.35 -0.98 2.20; H15 -5.42 -1.05 2.37; Zr(s) -0.20 0.02 -1.49; Al(s) -0.71 2.58 0.04; Al(s) -2.67 0.58 0.07; Al(s) 2.46 -0.54 -0.35; Al(s) 0.38 -2.59 -0.30; Al(s) -4.69 -1.58 0.06"}}, "notes": ["Another path has a saddle in rev-vdW-DF2, at +0.33 eV from this top.", "In rev-vdW-DF2, r²SCAN+rVV10, optB88-vdW, RPBE the top lies below the reactants or the products, so the barrier is only the rise to the higher of those."], "run_times": ["a search for a fragment's poses with the learned potential PET-MAD (99 atoms): 1,008 s on 16 vCPUs (AMD EPYC).", "a search for a step's saddles with the learned potential PET-MAD (99 atoms): 1,969 s on 16 vCPUs (AMD EPYC).", "rev-vdW-DF2 search for a saddle and its ends in our DFT code, with the learned potential PET-MAD choosing the steps, 2 runs (99 atoms): 111 to 1,202 s each on 16 vCPUs (AMD EPYC, Intel Xeon).", "rev-vdW-DF2 relaxation of a slab in our DFT code (84 atoms): 34 s on 16 vCPUs (Intel Xeon).", "rev-vdW-DF2 single point on a slab in our DFT code, with a search for lower electronic states, 3 runs (84 to 99 atoms): 63 to 503 s each on 16 vCPUs (AMD EPYC, Intel Xeon).", "r²SCAN+rVV10 single point on a slab in our DFT code, with a search for lower electronic states, 2 runs (84 to 99 atoms): 99 to 112 s each on 16 vCPUs (AMD EPYC).", "optB88-vdW single point on a slab in our DFT code, with a search for lower electronic states, 2 runs (84 to 99 atoms): 56 to 58 s each on 16 vCPUs (AMD EPYC).", "RPBE single point on a slab in our DFT code, with a search for lower electronic states, 2 runs (84 to 99 atoms): 31 to 58 s each on 16 vCPUs (AMD EPYC, Intel Xeon).", "searches for saddles and their ends with a learned potential, and not DFT (99 atoms): 13 s on one shared H100.", "rev-vdW-DF2 force constants of an adsorbate by finite differences in our DFT code, 3 runs (99 atoms): 340 to 751 s each on 16 vCPUs (AMD EPYC, Intel Xeon)."]}